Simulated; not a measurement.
{"formula": "Ni2IBr3", "space_group": "P-3m1", "property": "band gap", "method": {"name": "HSE06, without phonons or spin–orbit coupling, but for the values that name the coupling", "program": "dft", "known_error": "In our tests on 44 magnetic insulators of 3d metals, HSE06 missed the measured gap, mostly an edge of absorption, by 0.7 eV on average, and was usually too wide."}, "notes": ["Whether the gap is direct is judged in the zone of the magnetic cell, which is twice as large as the crystal's primitive cell and folds its bands.", "Excitations within a partly filled d shell can absorb light far below this gap.", "That is with the moments along c, and is only an estimate, since a magnet's band edges may be other states in the two methods.", "The remaining notes are on the crystal's structure and ground state.", "r²SCAN+U+rVV10 can choose the wrong magnetic order, or give one to a crystal that really has none."], "caution": "The crystal's structure or ground state is in some doubt; see the notes after the results.", "values": {"band_gap_eV": 2.74, "gap_type": "indirect", "least_direct_gap_eV": 2.93, "band_gap_with_spin_orbit_eV": 2.52, "sizes_of_the_largest_moments_within_atomic_spheres_μB": {"Ni": 1.64, "I": 0.15, "Br": 0.14}}, "structure": {"cell": {"a": 7.465, "c": 6.326}, "sites": [["Ni", "1a", 0, 0, 0], ["Ni", "3e", 0.5, 0, 0], ["I", "2d", "1/3", "2/3", 0.2598], ["Br", "6i", 0.1667, 0.8333, 0.7786]], "relaxed_in": "r²SCAN+U+rVV10 (U = 2.4 eV on Ni)", "starting_structure": "a calculated one from the Alexandria database"}, "ground_state": {"method": "r²SCAN+U+rVV10", "program": "dft", "energy_above_hull_meV_per_atom": 10, "band_gap_eV": 1.94, "band_gap_with_spin_orbit_eV": 1.72, "magnetic_order": "antiferromagnetic"}, "notes_on_the_results": {"notes": ["The gap with spin–orbit coupling is HSE06's, less the 0.22 eV that the coupling takes from the gap in r²SCAN+U+rVV10 on this structure.", "The remaining notes are on the crystal's structure and ground state.", "The ground state's band edges weren't searched for again with spin–orbit coupling, so its gap with that may be too wide."]}, "run_times": {"this_property": ["HSE06 single point with band energies (24 atoms, 18 k-points, bands at 3 k-points, spin-polarised): 86 s on 32 vCPUs (Intel Xeon)."]}}